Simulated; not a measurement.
{"formula": "Ru2SbTe3", "space_group": "Pm", "property": "electric field gradients and quadrupole couplings", "method": {"name": "r²SCAN", "program": "dft", "known_error": "In our tests on 74 crystals, 83 quadrupole couplings of various elements lay typically 10% from the measured ones, and within 25% four times in five, though small ones can be far off."}, "notes": ["The gradients are for atoms at rest. Vzz is the tensor's principal value of largest size. A coupling is the size of eQVzz/h, for the isotope's tabulated quadrupole moment Q (Stone, IAEA, INDC(NDS)-0833, 2021). A site's number counts its element's sites in the structure's order.", "Spin–orbit coupling is left out, which can move the gradients at and beside Sb and Te. In our tests it moved some heavy elements' by next to nothing, and Bi's in Bi₂Se₃ by over half."], "caution": "Some of these results are doubtful; see the notes after them.", "structure": {"cell": {"a": 5.463, "b": 3.883, "c": 6.484, "beta": 90.48}, "sites": [["Ru", "1a", 0, 0, 0], ["Ru", "1b", 0.4953, 0.5, 0.503], ["Sb", "1a", 0.7837, 0, 0.3589], ["Te", "1a", 0.2031, 0, 0.6325], ["Te", "1b", 0.2832, 0.5, 0.1387], ["Te", "1b", 0.7119, 0.5, 0.8642]], "relaxed_in": "r²SCAN", "starting_structure": "a calculated one from the Open Quantum Materials Database"}, "values": {"sites": {"Ru1": {"Vzz_1e21_V_per_m2": -2.13, "asymmetry": 0.44, "isotope": "101Ru", "quadrupole_coupling_size_MHz": 23.7, "highest_NQR_line_MHz": 6.87}, "Ru2": {"Vzz_1e21_V_per_m2": 4.09, "asymmetry": 0.64, "isotope": "101Ru", "quadrupole_coupling_size_MHz": 45.4, "highest_NQR_line_MHz": 12.8}, "Sb": {"Vzz_1e21_V_per_m2": 26.0, "asymmetry": 0.97, "Vzz_axis": "towards a neighbouring Te", "isotope": "121Sb", "quadrupole_coupling_size_MHz": 341, "highest_NQR_line_MHz": 90.8}, "Te1": {"Vzz_1e21_V_per_m2": -9.78, "asymmetry": 0.19}, "Te2": {"Vzz_1e21_V_per_m2": 30.3, "asymmetry": 0.0}, "Te3": {"Vzz_1e21_V_per_m2": 29.4, "asymmetry": 0.01}}}, "ground_state": {"method": "r²SCAN", "program": "dft", "energy_above_hull_meV_per_atom": 49, "magnetic_order": "none"}, "notes_on_the_results": {"notes": ["By Löwdin's projections, Sb's p orbital along the axis of Vzz holds 0.92 electrons, and the two across it 1.14 each on average. These counts move charge from anions to cations, so they compare only between sites with like neighbours, and to about 0.03 electron. In our tests such counts followed large changes of a gradient, but not always those of about 10%.", "At Ru1, Ru2, Te1, Te2 and Te3, a coarser mesh of k-points may change the gradient by up to a quarter, or by 0.04 × 10²¹ V/m² where it is small.", "Where the asymmetry is near 1, Vzz's sign and axis say little."]}, "run_times": {"this_property": ["r²SCAN single point with electric field gradients, 2 runs (6 atoms): 23 s (1,280 k-points) and 49 s (2,912 k-points) on 16 vCPUs (AMD EPYC).", "r²SCAN single point (6 atoms, 648 k-points): 66 s on 4 vCPUs (AMD EPYC).", "Together these used 24 vCPU-minutes."]}}